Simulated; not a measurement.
{"formula": "Ti4HgCdN2", "space_group": "P-6m2", "property": "orbital make-up of the electronic states", "method": {"name": "r²SCAN, with Löwdin's projections of the states", "program": "our DFT code", "known_error": "In our tests on 61 crystals, our DFT code and VASP agreed within 0.05 eV on a centre and 1 point on a share nine times in ten, but another choice of orbitals often changes a share by 10 to 60% of itself, and typically moves a centre by 0.1 eV, or by 0.3 for an early metal's d and 0.7 for a metal's p."}, "notes": ["Our DFT code projects the states on free atoms' orbitals, made orthogonal by Löwdin's method, and our own script averages over energy, so counts and shares are approximate.", "A shell's centre is the mean energy of the middle 80% of its filled states, over all its element's atoms, and its marks are the means around their 10% and 90% points. Its count includes its share of the bonds, so a formally empty shell has one too.", "What a shell has below the lowest energy that is counted, as in the 2s bands of N, O and F, is left out, so its count can be short.", "In our tests against measurement (in arXiv:1505.05245 and arXiv:2007.11150), r²SCAN put the d states of Zn and Cd 1.6 to 3.2 eV too high.", "Energies are from the Fermi level, and states are counted down to −12 eV, or −17 for Hg 5d and Cd 4d. A shell may have gaps between its marks, so its centre is a mean and needn't be a level. Weight in a distant band can pull a mark far out, and the centre too.", "Densities of states are of both spins, and are converged to about 5%, except beside narrow peaks and in dips. Those at the Fermi level are averaged over about 0.1 eV, so beside a steep edge they take in its tail.", "The rest of the states lies in shells that aren't named, such as most elements' outer s, or in no orbital, as between the atoms. Most metals' empty p shells aren't projected on, so their neighbours' counts and shares take in part of that weight.", "These states are calculated without spin–orbit coupling, which would split Hg 5d."], "structure": {"cell": {"a": 3.071, "c": 13.929}, "sites": [["Ti", "2g", 0, 0, 0.3253], ["Ti", "2h", "1/3", "2/3", 0.1697], ["Hg", "1a", 0, 0, 0], ["Cd", "1d", "1/3", "2/3", 0.5], ["N", "2i", "2/3", "1/3", 0.2475]], "relaxed_in": "r²SCAN", "starting_structure": "a calculated one from the Open Quantum Materials Database"}, "values": {"filled_shells": {"Ti 3d": {"electrons_per_atom": 2.8, "centre_eV": -2.35, "lower_mark_eV": -6.1, "upper_mark_eV": -0.4}, "Hg 5d": {"electrons_per_atom": 9.9, "centre_eV": -7.65, "lower_mark_eV": -8.5, "upper_mark_eV": -6.7}, "Cd 4d": {"electrons_per_atom": 9.9, "centre_eV": -8.85, "lower_mark_eV": -9.3, "upper_mark_eV": -8.4}, "N 2p": {"electrons_per_atom": 4.2, "centre_eV": -5.63, "lower_mark_eV": -6.7, "upper_mark_eV": -4.8}}, "states_at_the_fermi_level_per_eV_per_atom": 0.47, "mean_states_per_eV_per_atom_in_ranges_from_the_fermi_level": {"−1.5 to 0 eV": 0.61, "−0.3 to 0 eV": 0.43, "0 to 0.3 eV": 0.61, "0 to 1.5 eV": 0.67}, "shares_at_the_fermi_level_percent": {"Ti 3d": 84, "N 2p": 2, "Hg 5d": 1, "the rest": 12}, "states_at_the_fermi_level_per_eV_per_atom_of_its_element": {"Ti 3d": 0.79, "Hg 5d": 0.03, "Cd 4d": 0.015, "N 2p": 0.044}}, "ground_state": {"method": "r²SCAN", "program": "our DFT code", "energy_above_hull_meV_per_atom": 0, "magnetic_order": "none"}, "notes_on_the_results": {"notes": ["Within 1.5 eV of the Fermi level the density of states, per eV and atom and averaged over about 0.1 eV, is highest (1.05) at −0.90 eV. It stays above half of that from −1.23 to −0.63 eV. Within 1.5 eV of the Fermi level it is lowest (0.40) at −0.25 eV."]}, "run_times": {"this_property": ["Our DFT code, r²SCAN single point with density of states (8 atoms, 507 k-points, 3,125-point k-mesh for the density of states): 97 s on 4 vCPUs (Intel Xeon)."]}}